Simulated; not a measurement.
{"formula": "Co0.5Fe1.5B", "space_group": "I4/mcm", "property": "random alloy", "of": {"alloy": "(Co1-xFex)2B", "x": 0.75}, "method": {"name": "r²SCAN on a special quasirandom cell of 48 atoms, at 0 K and without the entropy of mixing", "program": "The DFT code, and icet 4.0 for the arrangement", "known_error": "We have no test on such alloys, and in our tests on six alloys of two metals, the mixing energy missed the measured or fitted one by 17 meV per atom on average, and by 48 in Cu–Au."}, "notes": ["In our tests on metals, r²SCAN made strong magnets' moments 14% too large on average, and gave moments to many that have no magnetic order, which can also shift a mixing energy.", "Our list of phases has no other structure of this formula, so none was compared.", "r²SCAN puts the magnetic metals Cr, Fe and Co too low in energy beside many of their compounds, so one that has been made can seem unstable, most of all where that element is among its competing phases. In our tests, the formation energies of CoSb, Co₂P, Zr₂Co, HfCo₂, FeGe, FeSi and Cr₃Si lay about 0.1 to 0.2 eV per atom above measured ones, but those of Pt's alloys with Cr or Fe (CrPt₃, FePt, FePt₃ and Fe₃Pt) lay about as far below."], "structure": {"cell": {"a": 5.071, "c": 4.199}, "sites": [[{"Co": 0.25, "Fe": 0.75}, "8h", 0.1663, 0.6663, 0], ["B", "4a", 0, 0, 0.25]], "relaxed_in": "r²SCAN", "starting_structure": "one between the relaxed Co2B and Fe2B, both begun in the structure of Co2B, which is a measured one from the Crystallography Open Database"}, "values": {"mixing_energy_meV_per_atom": -7.1, "interaction_parameter_eV_per_shared_site": -0.056, "formation_energy_eV_per_atom": -0.235, "net_spin_moment_μB_per_atom": 1.4, "mean_sizes_of_spin_moments_in_atomic_spheres_μB": {"Fe": 2.45, "Co": 1.5, "B": 0.14}, "density_g_per_cm3": 7.63, "volume_Å3_per_atom": 9.0, "volume_above_vegards_law_percent": -0.2}, "ground_state": {"method": "r²SCAN", "program": "dft", "energy_above_hull_meV_per_atom": 17}, "notes_on_the_results": {"notes": ["Among measured and predicted phases the hull is of Fe3B2 (P4/mbm), FeCo (Pm-3m) and CoB (Pnma), and lies 24 meV per atom below the end members in this structure, from which the mixing energy is taken.", "The mixing energy takes the end members on the cell's own k-points, and would be −7.1 meV per atom with them on their usual meshes. In our tests on small cells of metals, the k-points left errors of up to 4 meV per atom in the mixing energy.", "The cell's spins were started in the ferromagnetic order that was found for Fe2B, but any on Co as they lie in Co2B. No other start was tried, so a lower state may exist, and a real alloy's spins may be disordered. The mixing energy is taken from each end member's own lowest state, which for Co2B is ferromagnetic.", "On the final k-points the cell is left under a pressure of 0.3 GPa, so its volume is slightly too small.", "The structure is the supercell's average, in Co2B's symmetry, and the atoms lie up to 0.06 Å from its sites. A learned potential took the relaxation's first steps, and DFT finished it.", "The formation energy is relative to ferromagnetic bcc Fe, ferromagnetic fcc Co (lower in r²SCAN than its usual form) and α-rhombohedral B."]}, "run_times": {"this_property": ["r²SCAN single point, 24 runs: from 3 s (6 atoms, 768 k-points, light settings) to 6.8 min (6 atoms, 864 k-points, spin-polarised, light settings) on 4 vCPUs, summing to 16 min.", "r²SCAN single point, 5 runs (spin-polarised): from 7 s (24 atoms, 216 k-points, light settings) to 94 min (48 atoms, 6×6×6 k-mesh) on 16 vCPUs, summing to 95 min.", "r²SCAN relaxation (6 atoms, 9×9×9 k-mesh, spin-polarised, 5 steps): 97 s on 4 vCPUs (Intel Xeon).", "r²SCAN relaxation, 7 runs (spin-polarised): from 25 s (6 atoms, 9×9×9 k-mesh, 8 steps) to 67 min (48 atoms, 5×5×5 k-mesh, 6 steps) on 16 vCPUs (AMD EPYC), summing to 73 min.", "r²SCAN single point with band energies, 2 runs (6 atoms, 12×12×12 k-mesh, bands at 349 k-points, spin-polarised): 9 s each on 16 vCPUs (AMD EPYC).", "The learned potential PET-OMat, first guess at the structure, which DFT may not use (6 atoms): 5 s on 4 vCPUs (AMD EPYC).", "The learned potential PET-OMat, relaxations of the shaken end members, with the choice of their supercell (48 atoms): 14 s on 4 vCPUs (AMD EPYC).", "icet and the learned potential PET-OMat, search for a special quasirandom structure, and its relaxation to start DFT from (48 atoms): 15 s on 4 vCPUs (AMD EPYC).", "Together these used 46 vCPU-hours.", "Its runs, timed or not, include those on its pure end members."]}}